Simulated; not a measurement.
{"formula": "Na2BiMoF8", "space_group": "P2/m", "property": "magnetic ground state among collinear orders", "method": {"name": "r²SCAN+U (U = 2.7 eV on Mo)", "program": "dft", "known_error": "On oxides and halides with a U in our tests, it told rightly whether a magnet has a net moment or is an antiferromagnet in 158 of 184, missed measured ordered moments by 0.3 μB on average, and gave an order to 10 of 11 that really have none. Its competing phases and elements may have used any of our builds. Put on one zero, their energies agreed within 0.13 meV per atom in nine of ten, but about one magnetic run in fifty ended in another state."}, "notes": ["The moments are spins alone, and a site's is that within a sphere whose radius is about 0.4 of its atom's shortest bond. That holds only a third to three quarters of a 4d or 5d ion's spin.", "The values with spin–orbit coupling rest on a further run, with no atom moved and the spins started along c. All the others leave it out.", "The gap in r²SCAN+U may be too narrow, but a U on Mo or W can also open a gap in a crystal that is really a metal."], "caution": "Some of these results are doubtful; see the notes after them.", "values": {"magnetic_order": "antiferromagnetic", "kind_of_order_is_decided_in_this_method": true, "net_moment_μB_per_formula_unit": 0.0, "site_moments_μB": {"Mo": [1.74, -1.74]}, "with_spin_orbit": {"sizes_of_spin_moments_μB": {"Mo": 1.74}}, "without_it_on_the_same_k_points": {"sizes_of_spin_moments_μB": {"Mo": 1.74}}, "list_of_orders": [{"order": "the ground state's order (spins opposed in all of the Mo–Mo pairs at 4.06 Å, none at 5.44 Å and all at 7.34 Å)", "energy_meV_per_magnetic_atom": -9.6}, {"order": "spins opposed in all of the Mo–Mo pairs at 4.06 Å, all at 5.44 Å and all at 7.34 Å", "energy_meV_per_magnetic_atom": -9.6}, {"order": "spins opposed in all of the Mo–Mo pairs at 4.06 Å, none at 5.44 Å and none at 7.34 Å", "energy_meV_per_magnetic_atom": -9.3}, {"order": "spins opposed in all of the Mo–Mo pairs at 4.06 Å, all at 5.44 Å and none at 7.34 Å", "energy_meV_per_magnetic_atom": -9.3}, {"order": "parallel spins", "energy_meV_per_magnetic_atom": 0}]}, "structure": {"cell": {"a": 4.062, "b": 7.336, "c": 5.44, "beta": 93}, "sites": [["Na", "2i", 0, 0.2647, 0], ["Bi", "1g", 0.5, 0, 0.5], ["Mo", "1h", 0.5, 0.5, 0.5], ["F", "2m", 0.0162, 0, 0.2581], ["F", "2n", 0.0857, 0.5, 0.2684], ["F", "4o", 0.4365, 0.2694, 0.7292]], "relaxed_in": "r²SCAN+U (U = 2.7 eV on Mo)", "starting_structure": "a calculated one from the Alexandria database"}, "ground_state": {"method": "r²SCAN+U", "program": "dft", "energy_above_hull_meV_per_atom": 49}, "notes_on_the_results": {"notes": ["By their coarse meshes of k-points, the list's energies can be several meV off.", "Spins are opposed in all of the Mo–Mo pairs at 4.06 Å and in none at 5.44 Å. The spins form alternating (110) layers, 3.6 Å apart.", "This is the lowest state found from nine collinear starts. The list's distances and energies, per Mo, are from rougher runs with fewer k-points, on the structure relaxed from parallel spins. With the full k-points, and relaxed only where that promised a gain, this state lies 9.6 meV per Mo below parallel spins. Relaxing this order promised next to no gain, so its structure is the one to which the parallel start relaxed. The list leaves out further states, from −0.3 up."]}}